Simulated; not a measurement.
{"formula": "Sr2P7I", "space_group": "P2_13", "property": "orbital make-up of the electronic states", "method": {"name": "r²SCAN+rVV10, with Löwdin's projections of the states", "program": "our DFT code", "known_error": "In our tests on 61 crystals, our DFT code and VASP agreed within 0.05 eV on a centre and 1 point on a share nine times in ten, but another choice of orbitals often changes a share by 10 to 60% of itself, and typically moves a centre by 0.1 eV, or by 0.3 for an early metal's d and 0.7 for a metal's p."}, "notes": ["Our DFT code projects the states on free atoms' orbitals, made orthogonal by Löwdin's method, and our own script averages over energy, so counts and shares are approximate.", "A shell's centre is the mean energy of the middle 80% of its filled states, over all its element's atoms, and its marks are the means around their 10% and 90% points. Its count includes its share of the bonds, so a formally empty shell has one too.", "Energies are from the valence-band top, and states are counted down to −17 eV. A shell may have gaps between its marks, so its centre is a mean and needn't be a level. Weight in a distant band can pull a mark far out, and the centre too.", "The shares of the highest filled and the lowest empty state are means over any states that are degenerate with them. Those within 0.3 eV can differ, since a flatter band nearby can outweigh that state.", "The rest of the states lies in shells that aren't named, such as most elements' outer s, or in no orbital, as between the atoms. Most metals' empty p shells aren't projected on, so their neighbours' counts and shares take in part of that weight.", "The empty d shell of Sr is projected on for the shares, and not for the counts.", "The d shell of Sr is wide enough to take in part of the neighbours' states, so its weight in the filled states can be too high.", "These states are calculated without spin–orbit coupling, which would split I 5p.", "The remaining notes are on the crystal's structure and ground state.", "The gap in r²SCAN+rVV10 is typically 20 to 30% too narrow, by our tests."], "caution": "The crystal's structure or ground state is in some doubt; see the notes after the results.", "values": {"filled_shells": {"P 3p": {"electrons_per_atom": 3.6, "centre_eV": null, "lower_mark_eV": null, "upper_mark_eV": -0.5}, "I 5p": {"electrons_per_atom": 5.6, "centre_eV": -2.22, "lower_mark_eV": -3.4, "upper_mark_eV": -1.0}}, "shares_within_0.3_eV_of_the_valence_band_top_percent": {"P 3p": 82, "I 5p": 6, "Sr 4d": 6, "the rest": 5}, "shares_within_0.3_eV_of_the_conduction_band_bottom_percent": {"P 3p": 57, "Sr 4d": 21, "I 5p": 1, "the rest": 21}, "shares_of_the_highest_filled_state_percent": {"P 3p": 84, "I 5p": 7, "Sr 4d": 4, "the rest": 6}, "shares_of_the_lowest_empty_state_percent": {"P 3p": 56, "Sr 4d": 15, "I 5p": 1, "the rest": 28}}, "structure": {"cell": {"a": 9.95}, "sites": [["Sr", "4a", 0.0982, 0.0982, 0.0982], ["Sr", "4a", 0.8454, 0.8454, 0.8454], ["P", "4a", 0.2796, 0.2796, 0.2796], ["P", "12b", 0.0294, 0.6433, 0.0424], ["P", "12b", 0.0363, 0.6431, 0.6894], ["I", "4a", 0.6508, 0.6508, 0.6508]], "relaxed_in": "r²SCAN+rVV10", "starting_structure": "a calculated one from the Materials Project"}, "ground_state": {"method": "r²SCAN+rVV10", "program": "our DFT code", "energy_above_hull_meV_per_atom": 0, "magnetic_order": "none"}, "notes_on_the_results": {"notes": ["Part of P 3p lies far down, among the s bands, which pull its lower mark down to −9.0 eV, and can pull its centre too, which comes out at −3.06 eV, so neither is given as a value.", "The remaining notes are on the crystal's structure and ground state.", "Learned potentials relaxed some other structures of this formula and put them higher, and DFT didn't calculate them, so one may still be lower."]}, "run_times": {"this_property": ["Our DFT code, r²SCAN+rVV10 single point with density of states, 2 runs (40 atoms, 3×3×3 k-mesh, 6×6×6 k-mesh for the density of states): 2.5 to 2.6 min each on 16 vCPUs (AMD EPYC).", "Of these, the runs added for the analysis of the shells (methods run: r²SCAN+rVV10) used 42 vCPU-minutes.", "Of these, the runs added for the analysis of the band edges (methods run: r²SCAN+rVV10) used 41 vCPU-minutes.", "A calculation may also rest on runs that weren't added for it."]}}